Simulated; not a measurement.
{"property": "adsorption energy beyond DFT", "adsorbate": "H2O", "adsorbate_name": "water", "adsorbate_formula": "H2O", "surface": "a free monolayer of WSe₂", "series": ["Adsorption of the hydrides of C, N, O and F on a free monolayer of WSe₂, changing the element", "Adsorption of water and the alcohols, ROH, on a free monolayer of WSe₂, changing the group R", "Adsorption of OHx on a free monolayer of WSe₂, changing the number of H", "Adsorption of oxidants on a free monolayer of WSe₂, changing the oxidant", "Adsorption of H2O on layered materials, changing the material"], "definition": "The energy of the slab with one adsorbate, less those of the relaxed clean slab and the free adsorbate, so that a negative one means binding. It has no zero-point, thermal or spin–orbit term.", "slab": "The sheet has the bulk crystal's lattice, and one atom is held so that it can't drift. Its cell has 32 Se and 16 W, and one adsorbate on one side, which is 0.66 per nm².", "structures": "A value beyond DFT is from single points on r²SCAN+rVV10's lattice and structures, and not at its own minimum. The structure with the adsorbate is the lowest found in which it stays whole, from poses that learned potentials proposed. No atom of it is within bonding distance of the surface, and it has no ordinary hydrogen bond.", "methods": {"RPA": "Exact exchange and the RPA's correlation on PBEsol's orbitals, with PAW, cutoffs of 570 eV for the orbitals and 200 eV for the response, and the DFT code's own corrections for that cutoff and for the mesh. It takes the whole slab, without spin, in a cell 18 Å high, with the k-point (0.5, 0.5), and the free adsorbate in a box. rSE adds renormalised single excitations.", "the functionals": "Plane-wave PAW DFT, with a dipole correction and Gaussian smearing of 0.01 eV, extrapolated to none. r²SCAN+rVV10 relaxed the slabs at a cutoff of 570 eV with a shifted 2×2 mesh. rev-vdW-DF2, RPBE-D3, HSE06-D3 and ωB97M-V are self-consistent single points on those structures, at 510 eV (570 for ωB97M-V). D3 is the dftd3 library's, with zero damping for RPBE and Becke–Johnson damping for HSE06. The free adsorbate is in a box, at Γ. The DFT code's cutoffs are the middle of a smooth edge, and its single points have its search for lower electronic states. The slab's runs have no spin, and that with the adsorbate was tested for a magnetic state."}, "known_errors": {"beyond DFT": "This sort of face and adsorbate is unchecked against measurements. In 76 adsorptions on covalent faces, mostly weak ones (with a median of 0.4 eV), correcting a cluster to CCSD(T) moved RPA+rSE by 0.03 eV (6%) on average, and the RPA alone lay 0.09 eV (17%) from the result. In tests of convergence alone, a finer mesh or a higher response cutoff moved the RPA by 0.01 eV (1%) on average.", "the functionals": "Against 9 measured energies of hydrocarbons, N₂ and CO on graphite or graphene, r²SCAN+rVV10 passed our check. It missed them by 0.01 eV on average (3% of their mean), and changes between like cases by 0.02 eV (7%). The other methods' errors in the energies were 6% in rev-vdW-DF2 and 6% in RPBE-D3. No other layered crystal was checked, so this case counts as unchecked. In 76 adsorptions of molecules on silicon and, less often, its oxide and nitride, mostly weak ones, the mean differences from our values corrected to CCSD(T) were 8% (0.05 eV) for r²SCAN+rVV10, 10% for rev-vdW-DF2, 12% for ωB97M-V, 15% for RPBE-D3 and 17% for HSE06-D3. In 70 random cases, two searches that were at least as thorough as this one differed by over 0.05 eV in five (by up to 1.2 eV, or about 50%), and in a sixth only one of them found a minimum with the molecule whole. So a lower structure is missed in a few per cent or more. In 25 cases, 1.3 to 2 times the area moved the energy by 0.02 eV on average (1%), and 0.19 at most. In 27 cases on nine crystalline faces, a slab half as thick again moved it by 0.01 eV on average (1%) and 0.08 at most, but on rutile TiO₂(110) the thickness moved it by up to 0.3 eV (12%)."}, "doubts": ["Some of these results are doubtful; see the notes after them."], "adsorption_energy_eV": {"RPA+rSE": -0.13, "RPA": -0.07, "r²SCAN+rVV10": -0.14, "rev-vdW-DF2": -0.12, "RPBE-D3": -0.15, "HSE06-D3": -0.17, "ωB97M-V": -0.14}, "agreement": "All the methods agree on the sign.", "parts_of_RPA+rSE_eV": {"without_correlation": 0.19, "RPA_correlation": -0.26, "single_excitations": -0.06}, "structure": {"about": "In Å, from the slab's nearest atom, with z along the outward normal.", "cell_ang": [[13.2, 0.0, 0.0], [-6.6, 11.431, 0.0], [0.0, 0.0, 20.0]], "adsorbate": ["O -1.66 -1.00 3.00", "H -2.42 -0.48 2.74", "H -0.91 -0.47 2.73"], "nearest_atoms_of_the_slab": ["Se 0.00 0.00 0.00", "Se -3.31 0.00 0.00", "Se -1.65 -2.86 0.01", "Se -1.65 2.86 0.01", "Se -4.95 -2.86 0.01", "Se 1.65 -2.86 0.01", "W -1.65 0.95 -1.66", "W -0.01 -1.91 -1.66", "W -3.30 -1.91 -1.66", "Se -4.96 2.86 0.00"]}, "notes_on_the_results": {"doubts": ["Single excitations make 45% or more of RPA+rSE's value, and in such cases it has mostly bound more strongly than CCSD(T), by about a quarter."]}, "run_times": ["the RPA on PBEsol's orbitals, in the DFT code, 2 runs (48 to 51 atoms): 45 to 47 s each on one H200.", "the RPA on PBEsol's orbitals, for the free adsorbate, in the DFT code (3 atoms): 14 s on one H200."]}